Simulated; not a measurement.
{"formula": "MgHgO2", "space_group": "R-3m", "property": "point defect", "of": {"defect": "Li on Mg's site"}, "method": {"name": "DD-RSH-CAM supercell at one k-point, with the atoms held where r²SCAN left them after a search in PBEsol, and corrected for its size", "program": "VASP 6.6.1, with our DFT code for the band gap and the permittivities, and pydefect 0.10.1 for the correction", "known_error": "Four deep acceptors' levels were 0.4 to 1.2 eV deeper than measured."}, "notes": ["Charges from +1 to −1 were calculated, in a supercell of 64 atoms whose images lie 9.5 Å apart. There, at one mean-value k-point, away from Γ, VASP relaxed nine defect structures with PBEsol, and then, with r²SCAN, the best at each charge that the defect held. A relaxation stops, often at its first step in the second functional, once it is predicted to gain under 4 meV more in the first or 8 meV in the second, and that gain is counted. One that runs out of steps may have up to 50 meV left. The size correction (after Kumagai and Oba) uses a static permittivity of 7.3 to 9.9 by axis.", "Only the nearest neighbours are listed, so longer bonds may be left out.", "In our tests on nine oxides of Zn, Cd or main-group metals, DD-RSH-CAM's gap was always wider than the measured one, by 0.7 eV on average. So this gap may be too wide, and levels may lie nearer one edge or both than is given.", "The remaining notes are on the crystal's structure and ground state.", "The gap in r²SCAN is typically 20 to 30% too narrow, by our tests.", "With spin–orbit coupling a gap in r²SCAN is usually too narrow, so it needn't be nearer the real one than the gap without."], "caution": "Some of these results are doubtful; see the notes after them.", "structure": {"cell": {"a": 3.199, "c": 18.042}, "sites": [["Mg", "3a", 0, 0, 0], ["Hg", "3b", 0, 0, 0.5], ["O", "6c", 0, 0, 0.3905]], "relaxed_in": "r²SCAN", "starting_structure": "a calculated one, made by putting other elements into a structure from the Materials Project or the Crystallography Open Database and relaxing it with the learned potential PET-OMat"}, "values": {"host_band_gap_eV": 4.3, "stable_charges": [0, -1], "further_charges_may_be_stable": true, "transition_levels": [{"charges": "0/-1", "above_valence_band_eV": 1.75, "below_conduction_band_eV": 2.55}]}, "ground_state": {"method": "r²SCAN", "program": "our DFT code", "energy_above_hull_meV_per_atom": 0, "magnetic_order": "none"}, "notes_on_the_results": {"notes": ["VASP then ran DD-RSH-CAM on three of the defect's structures and on the perfect cell, with the atoms held. Those are the states that were stable in r²SCAN or might become so, and the hybrid hasn't tested any other charge. The valence-band top is the perfect cell's highest level, moved by r²SCAN's step from its k-point to the true top, and the gap of 4.3 eV is DD-RSH-CAM's by our DFT code. These values leave out spin–orbit coupling, which narrows the ground state's gap by 0.13 eV. DD-RSH-CAM's share of exact exchange falls from 100% at short range to 21% at long range, which is the inverse of the crystal's electronic permittivity, and is half way between at 0.4 Å.", "As the Fermi level rises through the gap, the defect's charge goes from 0 to −1. (0/−1) lies 1.75 eV above the valence-band top and 2.55 eV below the conduction-band bottom. No positive state was found to be stable in the gap (but no starting structure put a second hole into the first one's distortion).", "Counting from the valence-band top, the study from r²SCAN's energies, in HSE06's gap of 3.2 eV, has (0/−1) at 0.76 eV. That puts (0/−1) 2.45 eV below HSE06's conduction-band bottom. That study's energy at a charge of 0 isn't plain r²SCAN's, whose self-interaction tends to spread a carrier. The trapped hole's energy is taken from its orbital, as calculated in the same structure without that carrier.", "At a charge of −1, it has 6 O at 2.16 to 2.20 Å, where Mg had 6 O at 2.12 Å. At a charge of 0, with one unpaired electron and 83% of the atoms' spin on one O, it has 5 O at 1.96 to 2.21 Å, where Mg had 6 O at 2.12 Å (of which 1 O is now 2.58 Å away).", "At a charge of 0, DD-RSH-CAM leaves a force of 1.1 eV/Å, net of any in the perfect cell, on an atom, so that state might gain up to some tenths of an eV by relaxing. With self-interaction taken out, the study in r²SCAN traps a hole 0.76 eV from the valence-band top, at a charge of 0. Methods can differ by half an eV or more on such a carrier, even on one structure."]}, "run_times": {"this_property": ["Our DFT code, r²SCAN DFPT permittivity and Born charges with their ground state (4 atoms, 338 k-points, further k-points of its own for the field's response): 3 s on one H100 GPU.", "Our DFT code, RPA@r²SCAN dielectric matrix at one q-point with its ground state (4 atoms, 16 k-points, 478 empty bands, 150 eV screening cutoff): 4 s on 4 vCPUs (AMD EPYC).", "Our DFT code, DD-RSH-CAM single point (4 atoms, 196 k-points): 9 s on 16 vCPUs (Intel Xeon 6975P-C).", "Our DFT code, DD-RSH-CAM's screened stand-in single point with band energies (4 atoms, 196 k-points, bands at 3 k-points): 25 s on 16 vCPUs (Intel Xeon).", "Our DFT code, r²SCAN single point (4 atoms, 196 k-points): 3 s on 4 vCPUs (AMD EPYC 9R45).", "Our DFT code, HSE06 single point with band energies (4 atoms, 196 k-points, bands at 3 k-points): 15 s on 16 vCPUs (Intel Xeon).", "Our DFT code, r²SCAN single point with band energies (4 atoms, 432 k-points, bands at 4 k-points): 4 s on 4 vCPUs (Intel Xeon 6975P-C).", "Our DFT code, r²SCAN DFPT Γ-point phonons, permittivity and Born charges with their ground state (4 atoms, 338 k-points, further k-points of its own for the field's response): 25 s on 4 vCPUs (Intel Xeon 6975P-C).", "pydefect, finite-size charge corrections, 13 runs: 3 to 6 s each on 4 vCPUs (AMD EPYC), summing to 45 s.", "Its runs, timed or not, include those on the perfect crystal, and the semilocal search for the defect's structures."]}}